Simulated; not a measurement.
{"formula": "Ba2SmInSe5", "space_group": "Cmc2_1", "property": "relaxed structure and ground state", "method": {"name": "r²SCAN", "program": "VASP 6.6.1", "in_general": "The crystal is relaxed with density functional theory in VASP, a plane-wave PAW code, using r²SCAN, a meta-GGA functional, with spin. DFT starts from a learned potential's guess (PET-MAD or PET-OMat) where that lies near the starting structure, and from the starting structure too where the guess goes far. A few collinear magnetic orders are tried wherever a moment survives, and the relaxation keeps the starting symmetry unless such an order lowers it. All this is at 0 K, for perfectly ordered crystals, without zero-point energy, spin–orbit coupling, a Hubbard U or long-range dispersion forces. VASP gives the energies, forces and stresses, and our own optimiser moves the atoms and the cell, with the stress corrected for the finite cutoff.", "caveats": ["Sm's empty 4f level may really lie below the conduction band, and narrow the gap.", "Holding 4f in the core leaves false steps in formation energy. Beyond La's own error against measurement, our sesquioxides in plain r²SCAN are bound too weakly by 0.4 eV for each Pr, 0.2 for Nd and 0.1 for Sm, Gd or Lu, and too strongly by 0.1 for Tb to Er and 0.25 for Tm.", "The steps are smaller in halides and alloys. The energy above competing phases mostly cancels these steps. A frozen 4f shell overstates the lanthanides' contraction. In our r²SCAN tests against measured cells, insulators' volumes were typically 2% too large with Pr or Nd and 1 to 2% too small with Dy to Tm, against 0.5% too large with Y, La or Lu.", "Our PAW files hold the 4f electrons of Sm in the core, as those of a trivalent ion, so its 4f moments and levels are left out unless a method treats that shell by name."]}, "notes": ["Sm is calculated as trivalent, with its 4f electrons held in the core, so their moment and levels are left out."], "values": {"volume_Å3_per_atom": 30.88, "density_g_per_cm3": 5.58, "band_gap_eV": 1.56, "least_direct_gap_eV": 1.56, "magnetic_order_without_4f_moments": "none"}, "structure": {"cell": {"a": 4.323, "b": 19.123, "c": 13.45}, "sites": [["Ba", "4a", 0, 0.1165, 0], ["Ba", "4a", 0, 0.1307, 0.366], ["Sm", "4a", 0, 0.2107, 0.6623], ["In", "4a", 0, 0.4468, 0.2449], ["Se", "4a", 0, 0.0481, 0.6335], ["Se", "4a", 0, 0.2908, 0.0197], ["Se", "4a", 0, 0.3144, 0.3132], ["Se", "4a", 0, 0.3571, 0.6803], ["Se", "4a", 0, 0.4954, 0.9141]], "relaxed_in": "r²SCAN", "starting_structure": "a measured one from the Crystallography Open Database", "before_relaxation": {"space_group": "Cmc2_1", "cell": {"a": 4.287, "b": 18.805, "c": 13.25}, "sites": [["Ba", "4a", 0, 0.1162, 0], ["Ba", "4a", 0, 0.1312, 0.3675], ["Sm", "4a", 0, 0.2108, 0.6642], ["In", "4a", 0, 0.4486, 0.2447], ["Se", "4a", 0, 0.0481, 0.6324], ["Se", "4a", 0, 0.291, 0.0208], ["Se", "4a", 0, 0.3143, 0.3153], ["Se", "4a", 0, 0.3588, 0.6814], ["Se", "4a", 0, 0.4948, 0.9163]]}}, "measured": ["Measured at 153 K: a = 4.287 Å, b = 18.805 Å and c = 13.250 Å (Yin et al., Inorganic Chemistry, 2012; COD 4329520). The relaxed volume is 4.1% larger. In the measured cell, the relaxed fractional coordinates put every atom within 0.04 Å of its measured place."], "notes_on_the_results": {"notes": ["Relaxed Ba₂SmInSe₅: space group Cmc2_1, 18 atoms in the primitive cell, 30.88 Å³ per atom, 5.58 g/cm³", "Neighbours: Ba1 and Ba2 have 8 Se at 3.29 to 3.93 Å [more Se from 4.64 Å]. Sm has 6 Se at 2.81 to 3.13 Å [SmSe₆ octahedron, uneven bonds, angles 85 to 97°]. In has 4 Se (1 at 2.53, 2 at 2.63 and 1 at 2.69 Å) [InSe₄, with angles of 96, 103, 110 and 120°]. Se1 has 2 In at 2.63 Å (110° apart), 1 Sm at 3.13 Å and 2 Ba at 3.62 and 3.93 Å. Se2 has 2 Sm at 2.89 Å (97° apart) and 3 Ba (1 at 3.34 and 2 at 3.35 Å). Se3 has 1 In at 2.69 Å, 2 Sm at 3.00 Å and 3 Ba (2 at 3.57 and 1 at 3.58 Å). Se4 has 1 Sm at 2.81 Å and 4 Ba (2 at 3.29 and 2 at 3.31 Å). Se5 has 1 In at 2.53 Å and 4 Ba (2 at 3.30 and 2 at 3.37 Å). The shortest Sm–In distance is 3.87 Å.", "Formation energy: −1.926 eV per atom, from bcc Ba (space group Im-3m), rhombohedral Sm (space group R-3m), tetragonal In (space group I4/mmm) and trigonal Se (space group P3_121).", "Holding 4f in the core leaves false steps in formation energy. Beyond La's own error against measurement, our sesquioxides in plain r²SCAN are bound too weakly by 0.4 eV for each Pr, 0.2 for Nd and 0.1 for Sm, Gd or Lu, and too strongly by 0.1 for Tb to Er and 0.25 for Tm. The steps are smaller in halides and alloys. The energy above competing phases mostly cancels these steps. A frozen 4f shell overstates the lanthanides' contraction. In our r²SCAN tests against measured cells, insulators' volumes were typically 2% too large with Pr or Nd and 1 to 2% too small with Dy to Tm, against 0.5% too large with Y, La or Lu. Sm's empty 4f level may really lie below the conduction band, and narrow the gap.", "Magnetism: no moments survive from a start with parallel spins. Sm's 4f moment is left out, since its 4f electrons are held in the core.", "Band gap (r²SCAN): 1.56 eV, direct, at Γ."]}, "run_times": {"this_calculation": ["The learned potential PET-OMat, first guess at the structure, which DFT may not use (18 atoms): 9 s on 4 vCPUs (AMD EPYC).", "VASP, r²SCAN single point (18 atoms, 10 k-points, spin-polarised, light settings): 9.3 min on 4 vCPUs (AMD EPYC).", "VASP, r²SCAN single point (18 atoms, 40 k-points): 3.5 min on 16 vCPUs (AMD EPYC).", "The learned potential PET-OMat, finite-difference Hessian to precondition DFT's relaxation (18 atoms): 13 s on 4 vCPUs (AMD EPYC).", "VASP, r²SCAN relaxation (18 atoms, 10 k-points, 3 steps): 5.7 min on 16 vCPUs (AMD EPYC).", "VASP, r²SCAN single point with band energies (18 atoms, 20 k-points, bands at 59 k-points): 8.6 min on 16 vCPUs (Intel Xeon).", "Together these used 5.4 vCPU-hours."]}}